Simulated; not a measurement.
{"formula": "CrMnGaC", "space_group": "R3m", "property": "optical response and colour of a metal", "method": {"name": "r²SCAN", "program": "dft", "known_error": "In our tests on 21 metals, its reflectance near 633 nm missed the measured one by 4 percentage points in the median, but by 19 to 28 in copper, TiN and AuAl₂, and in an earlier test by 38 in VN."}, "notes": ["The spectrum is that of independent particles, without local fields or spin–orbit coupling. The free electrons' damping isn't calculated, but taken as 0.1 eV. The transitions between bands are smeared by 0.1 eV, and their lifetimes, which would smooth peaks and dips, are left out.", "A reflectance is a flat surface's at normal incidence, and the colour is that of its mirror reflection in daylight. They and ε are means over polarisations. The film is free-standing and has that mean ε, and the sunlight is AM1.5G. The sphere is far smaller than the wavelength, and a value for a range is a mean over photon energy.", "These are the figures of the magnetic order that is given, and can change much with that order. The plasma energy and colour can be far off if the moments are false.", "The remaining notes are on the crystal's structure and ground state.", "r²SCAN puts the magnetic metals Cr, Fe and Co too low in energy beside many of their compounds, so one that has been made can seem unstable, most of all where that element is among its competing phases.", "r²SCAN can give a metal moments that are too large, or that the real one lacks, and can choose the wrong order."], "caution": "Some of these results are doubtful; see the notes after them.", "structure": {"cell": {"a": 2.91, "c": 18.644}, "sites": [["Cr", "3a", 0, 0, 0], ["Mn", "3a", 0, 0, 0.2204], ["Ga", "3a", 0, 0, 0.7762], ["C", "3a", 0, 0, 0.6131]], "relaxed_in": "r²SCAN", "starting_structure": "a calculated one from the Alexandria database"}, "values": {"unscreened_plasma_energy_of_free_electrons_eV": null, "polarisation_of_plasmon_and_onset": "none, as they are those of the mean ε", "lowest_plasmon_eV": null, "interband_onset_eV": null, "reflectance_percent": {"450 nm": 51, "550 nm": 53, "633 nm": 58, "650 nm": 56}, "permittivity_at_633_nm": {"ε1": 12, "ε2": 33}, "interband_ε2": {"0.5 eV": 44, "0.75 eV": 43, "1 eV": 34, "1.25 eV": 26, "1.5 eV": 20, "2 eV": 33, "3 eV": 15, "5 eV": 14}, "colour_CIELAB": {"L*": 79, "a*": 2, "b*": 4, "C*": 5}, "sunlight_absorbed_by_an_opaque_piece_percent": 46, "daylight_through_a_10_nm_film_percent": 18, "width_of_hyperbolic_range_eV": 0.0, "absorption_of_a_small_sphere_in_water_um2_per_um3": {"400 to 700 nm": 12, "700 to 1350 nm": 3.7}, "mean_interband_ε2_from_800_to_2500_nm": 32}, "ground_state": {"method": "r²SCAN", "program": "dft", "energy_above_hull_meV_per_atom": 38, "magnetic_order": "antiferromagnetic", "kind_of_order_is_decided_in_this_method": false}, "notes_on_the_results": {"notes": ["In this method it is a semimetal, whose few free carriers depend on how the Fermi level is smeared. Their plasma energy comes out about 1.4 eV (1.7 across c and 0.4 along c), which is too rough to count as a value, and the plasmon gets none either.", "Up to 8 eV, the mean ε₂ of the transitions between bands has local peaks of 33 at 2.0 eV and 16 at 4.8 eV. It is already over 1 at 0.3 eV, the lowest energy that is looked at, so no onset is given.", "The absorption of a small sphere of it in water has no strong, clear peak between 0.5 and 5 eV, but rises to 38 μm² per μm³ by 5 eV. The sphere's plasmon needs ε₁ near −3.5 and a small ε₂.", "From 4.72 eV to 5.01 eV, ε₁ is negative for one polarisation and positive for another, and that is the widest of several such stretches. But to count as hyperbolic it has to be larger in size than ε₂ in both, and no such range is 0.05 eV wide. Within that stretch it comes nearest at 4.88 eV, where ε is −2.7 + 14i across c and 3.1 + 17i along c.", "The remaining notes are on the crystal's structure and ground state.", "The magnetic order is undecided, since the lowest states are too close to rank with confidence."]}, "run_times": {"this_property": ["r²SCAN single point with independent-particle optics (8 atoms, 2,888 k-points, 98 bands, k·p interpolation between the k-points, spin-polarised): 2.7 min on 16 vCPUs (Intel Xeon)."]}}